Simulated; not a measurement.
{"formula": "SbSBr", "space_group": "Pnma", "property": "an insulator's optical gap, which is its quasiparticle gap less the exciton's binding", "method": {"name": "G₀W₀ with the Wannier–Mott model, starting from the crystal as relaxed in r²SCAN+rVV10", "program": "dft", "as_run": ["Optical gap by G₀W₀, with the Wannier–Mott model in place of the Bethe–Salpeter equation, in the DFT code, from r²SCAN's states on its structure from r²SCAN+rVV10. Spin–orbit coupling, phonons and the ions' screening are left out."], "by_quantity": ["optical gap: G₀W₀ and the Wannier–Mott model, for the lowest exciton, which may be dark or indirect; estimated for the indirect exciton, with the direct one at 2.72 eV, and with the binding by the Wannier–Mott model"], "in_general": "The lowest singlet exciton's binding energy is taken off G₀W₀'s gap from r²SCAN, which copper can make 1 eV too low. Spin–orbit coupling, phonons and the ions' screening are left out. The result missed 45 measured optical gaps above 3 eV by 0.4 eV on average, against HSE06's 0.8. It was 0.3 eV too high in d⁰ and f⁰ oxides under 5 eV, probably partly because our basis is incomplete, and averaged 0.3 too low above 5 eV. The DFT code calculates the quasiparticle levels and solves the equation. Our own scripts extrapolate both in k-points and basis, subtract the binding from the gap, and use the Wannier–Mott formula for an exciton that is too wide.", "caveats": ["No parameter was fitted to measurement, but r²SCAN is G₀W₀'s usual start here because it came nearest to measured gaps in tests, which may have included this crystal."]}, "notes": ["Optical gap by G₀W₀, with the Wannier–Mott model in place of the Bethe–Salpeter equation, in the DFT code, from r²SCAN's states on its structure from r²SCAN+rVV10. Spin–orbit coupling, phonons and the ions' screening are left out."], "caution": "Some of these results are doubtful; see the notes after them.", "structure": {"cell": {"a": 8.332, "b": 3.948, "c": 9.774}, "sites": [["Sb", "4c", 0.1199, 0.25, 0.1331], ["S", "4c", 0.339, 0.25, 0.4531], ["Br", "4c", 0.0129, 0.25, 0.6762]], "relaxed_in": "r²SCAN+rVV10", "starting_structure": "a measured one from the Crystallography Open Database"}, "values": {"optical_gap_by_G₀W₀_and_the_Wannier–Mott_model_in_eV": "2.55 (estimated for the indirect exciton, with the direct one at 2.72 eV, and with the binding by the Wannier–Mott model)", "energy_of_the_lowest_direct_exciton_by_G₀W₀_and_the_Wannier–Mott_model_in_eV": 2.72, "excess_of_the_least_direct_gap_over_the_band_gap_by_G₀W₀_before_the_exciton_in_eV": 0.18, "binding_energy_of_the_exciton_that_the_optical_gap_counts_in_eV": "0.1 (by the Wannier–Mott model)", "band_gap_by_G₀W₀_before_the_exciton_in_eV": 2.65, "is_found_to_have_a_dark_or_weak_lowest_exciton_with_no_bright_line_within_0.4_eV_(counted_as_no_if_its_brightness_isn't_calculated)": false}, "notes_on_the_results": {"notes": ["Band gap by G₀W₀: 2.65 eV, indirect, from a point near k = (0, 0.22, 0) to a point near k = (0.25, 0, 0.33). The least direct gap is 2.82 eV, at a point near k = (0.17, 0, 0.33). Here k is in the reciprocal axes of the conventional cell.", "The exciton is too wide for the equation's k-meshes, so its binding there isn't settled. The Wannier–Mott model stands in, with r²SCAN's masses and an electronic permittivity of 7.53 by perturbation theory. It gives a binding energy of 0.10 eV. The exciton's brightness isn't calculated.", "Optical gap: 2.55 eV, with a numerical error of about 0.08 eV. That is an estimate of the indirect exciton's energy. Only the direct exciton is calculated, which lies at 2.72 eV, and the indirect one is taken to be bound as strongly. Light makes an indirect exciton only with a phonon, so absorption begins weakly.", "Spin–orbit coupling narrows r²SCAN's gap by 0.09 eV, which isn't included."], "on_the_method": {"caveats": ["The exciton is too wide for the equation's k-meshes, so its binding there isn't settled. The Wannier–Mott model stands in, with r²SCAN's masses and an electronic permittivity of 7.53 by perturbation theory. It gives a binding energy of 0.10 eV.", "Optical gap: 2.55 eV, with a numerical error of about 0.08 eV. That is an estimate of the indirect exciton's energy."], "uncertainty_of_the_calculation": {"optical gap": "0.08 eV"}}}, "run_times": {"this_calculation": ["G₀W₀@r²SCAN quasiparticle energies with their ground state, 4 runs (12 atoms): from 27 s (2 k-points, 786 bands, 100 eV screening cutoff) to 95 s (2 k-points, 1,635 bands, 165 eV screening cutoff) on 4 vCPUs (Intel Xeon), summing to 4.0 min.", "G₀W₀@r²SCAN quasiparticle energies with their ground state, 2 runs (12 atoms): 25 s (20 k-points, 786 bands, 100 eV screening cutoff) and 49 s (2 k-points, 3,148 bands, 260 eV screening cutoff) on 16 vCPUs (Intel Xeon).", "r²SCAN+rVV10 single point with band energies (12 atoms, 36 k-points, bands at 8 k-points): 17 s on 4 vCPUs (Intel Xeon).", "r²SCAN single point, 2 runs (12 atoms): 10 s (36 k-points) and 26 s (126 k-points) on 4 vCPUs (Intel Xeon).", "r²SCAN single point with band energies, 2 runs (12 atoms): 8 s (126 k-points, bands at 53 k-points) and 9 s (36 k-points, bands at 69 k-points) on 16 vCPUs (Intel Xeon).", "r²SCAN single point with band energies, 5 runs (12 atoms): from 14 s (36 k-points, bands at 7 k-points) to 28 s (126 k-points, bands at 15 k-points) on 4 vCPUs (Intel Xeon), summing to 1.7 min.", "r²SCAN DFPT permittivity and Born charges with their ground state (12 atoms, 72 k-points, 384-point k-mesh for the field's response in a reduced basis): 5.2 min on 16 vCPUs (Intel Xeon).", "BSE@r²SCAN singlet and triplet excitons with their ground state and RPA screening, 4 runs (12 atoms, 12 valence and 8 conduction bands, 258 empty bands in the screening, 50 eV screening cutoff): from 42 s (20 k-points) to 3.2 min (108 k-points) on 16 vCPUs, summing to 6.4 min.", "r²SCAN+SOC single point with band energies (12 atoms, 36 k-points, with a search for the band edges over many further k-points): 11 s on 16 vCPUs (Intel Xeon).", "Together these used 4.0 vCPU-hours."]}}